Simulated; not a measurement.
{"formula": "Y2BiIrO8", "space_group": "Cmmm", "property": "lattice thermal conductivity", "of": {"temperature_K": 600}, "method": {"name": "the phonons' Boltzmann equation with three-phonon, four-phonon and isotope scattering but none by spins, and wave-like tunnelling between branches, on forces from r²SCAN", "program": "The DFT code, phono3py 4.13 and FourPhonon 1.3, with our own scripts for the force constants", "known_error": "In our test of r²SCAN near 300 K on 44 crystals that are bonded in three dimensions, it lay typically 13% above single crystals' measured values and 50% above polycrystals', and one in ten was off by a factor of 2. None of those was a metal or a magnet, or held hydrogen."}, "notes": ["The crystal is taken as perfectly ordered, and any mixing of its elements on one kind of site, as in a solid solution, would usually lower the conductivity, and greatly if their masses differ widely.", "The conductivity is a mean over directions, for the perfect lattice as it is at 0 K, whether or not that survives to this temperature.", "The force constants were fitted to the forces in 58 randomly displaced supercells, with Born charges found by perturbation theory with PBEsol+U, on the crystal as relaxed in that, with a U of 2.5 eV on Ir.", "The forces are those of the antiferromagnetic state that was calculated, at 0 K. Heat that the spins carry is left out, and so is their scattering of phonons. That scattering would lower the lattice's part, above all where the spins are disordered. In our test at 300 K, MnF₂, MnO and MnTe, and NiO and Fe₂O₃ with a U, came out at 0.7 to 1.4 times their measured conductivities, but Cr₂O₃ at 3.4 times.", "The strongest bonds set the cubic forces' share, which says little of a loosely held atom.", "The carriers' medians are weighted by the heat that each mode carries, and that of the free path needn't be the product of the other two. These medians follow whichever modes still carry the heat, so more scattering can raise them.", "Branches are counted from the lowest at each wavevector.", "The phonons' mesh has 686 wavevectors, and a listed mode's share of the heat is that of all its equivalent wavevectors together. The modes nearest Γ also stand for the longer waves that the mesh misses, so their shares, and those of the lowest frequencies, depend on the mesh.", "Tunnelling between branches is in the conductivity, and is left out of the shares of the heat and of the medians.", "The heat capacity and the diffusivity too are the vibrations' alone.", "Wavevectors q are in the reciprocal axes of the conventional cell.", "The vibrations are calculated without spin–orbit coupling, which can shift them with such heavy atoms.", "The remaining notes are on the crystal's structure and ground state.", "The magnetic orders were compared without spin–orbit coupling, which is strong on Ir, and can change which is lowest.", "r²SCAN can choose the wrong magnetic order, or give one to a crystal that really has none."], "caution": "The crystal's structure or ground state is in some doubt; see the notes after the results.", "values": {"conductivity_W_per_m_K": 6.5, "conductivity_by_axis_W_per_m_K": {"a": 6.2, "b": 4.4, "c": 8.8}, "isotopically_pure_conductivity_W_per_m_K": 6.5, "conductivity_in_100_nm_grains_W_per_m_K": 4.8, "conductivity_by_axis_within_one_100_nm_grain_W_per_m_K": {"a": 4.4, "b": 3.4, "c": 6.6}, "frequency_below_which_heat_is_carried_in_100_nm_grains_cm-1": {"50%": 78, "90%": 212}, "percent_of_heat_by_the_lowest_three_branches_in_100_nm_grains": 60, "lattice_thermal_diffusivity_mm2_per_s": 2.3, "isochoric_heat_capacity_MJ_per_m3_K": 2.83, "heat_carriers": {"median_free_path_nm": 23, "median_speed_km_per_s": 3.2, "median_lifetime_ps": 6.3, "percent_of_heat_capacity_that_carries_half_the_heat": 1.3}, "frequency_below_which_heat_is_carried_cm-1": {"50%": 67, "90%": 177}, "percent_of_heat_by_frequency_cm-1": {"0 to 50": 30, "50 to 100": 43, "100 to 150": 15, "150 to 200": 4, "200 to 250": 3, "250 to 300": 1, "over 300": 4}, "percent_of_heat_by_branch": {"1": 26, "2": 25, "3": 18, "4": 6, "5": 6, "6": 2, "7 to 36": 16}, "modes_that_carry_the_most_heat": [{"branch": 3, "at": "q = (0, 0, 1/7)", "equivalent_wavevectors": 2, "frequency_cm-1": 49, "speed_km_per_s": 6.8, "lifetime_ps": 29, "percent_of_heat": 3.1}, {"branch": 3, "at": "q = (1/7, 1/7, 1/7)", "equivalent_wavevectors": 8, "frequency_cm-1": 70, "speed_km_per_s": 5.8, "lifetime_ps": 9.3, "percent_of_heat": 2.2}, {"branch": 2, "at": "q = (1/7, 0, 0)", "equivalent_wavevectors": 2, "frequency_cm-1": 26, "speed_km_per_s": 3.6, "lifetime_ps": 66, "percent_of_heat": 1.9}, {"branch": 3, "at": "q = (0, 1/7, 1/7)", "equivalent_wavevectors": 4, "frequency_cm-1": 56, "speed_km_per_s": 5.8, "lifetime_ps": 14, "percent_of_heat": 1.9}, {"branch": 1, "at": "q = (1/7, 1/7, 0)", "equivalent_wavevectors": 4, "frequency_cm-1": 30, "speed_km_per_s": 3.2, "lifetime_ps": 47, "percent_of_heat": 1.9}, {"branch": 1, "at": "q = (0, 1/7, 1/7)", "equivalent_wavevectors": 4, "frequency_cm-1": 28, "speed_km_per_s": 3.3, "lifetime_ps": 43, "percent_of_heat": 1.8}, {"branch": 3, "at": "q = (1/7, 1/7, 0)", "equivalent_wavevectors": 4, "frequency_cm-1": 50, "speed_km_per_s": 6.0, "lifetime_ps": 13, "percent_of_heat": 1.8}, {"branch": 3, "at": "q = (1/7, 0, 1/7)", "equivalent_wavevectors": 4, "frequency_cm-1": 67, "speed_km_per_s": 6.2, "lifetime_ps": 11, "percent_of_heat": 1.6}], "heat_capacity_weighted_anharmonic_linewidth_percent_of_frequency": 3.4, "cubic_forces_at_classical_thermal_displacements_percent_of_harmonic": 21, "four_phonon_percent_of_heat_carrying_phonons_scattering": 11, "tunnelling_percent_of_conductivity": 6}, "structure": {"cell": {"a": 6.93, "b": 7.125, "c": 6.652}, "sites": [["Y", "4k", 0, 0, 0.2552], ["Bi", "2b", 0.5, 0, 0], ["Ir", "2c", 0.5, 0, 0.5], ["O", "4g", 0.1991, 0, 0], ["O", "4h", 0.2258, 0, 0.5], ["O", "8n", 0, 0.3209, 0.2705]], "relaxed_in": "r²SCAN", "starting_structure": "a calculated one from the Alexandria database"}, "ground_state": {"method": "r²SCAN", "program": "dft", "energy_above_hull_meV_per_atom": 39, "magnetic_order": "antiferromagnetic"}, "notes_on_the_results": {"notes": ["The conductivity would be 13% higher without four-phonon scattering, and unchanged in the relaxation-time approximation.", "Our own correction for the longest sound waves, which phono3py's mesh samples poorly, gives 11% of the conductivity.", "The grains' walls are taken to scatter every phonon. The conductivity in grains includes 0.41 W/(m K) of tunnelling, which was calculated again with the walls' scattering added to the modes' widths. The values by axis within one grain include tunnelling.", "Tunnelling isn't calculated again for the mean values without four-phonon scattering and with one isotope of each element, but is held at 0.41 W/(m K).", "By the fitted force constants, the lowest optical mode at Γ is 83 cm⁻¹, moving the atoms mostly along a, with 80% of its kinetic energy on Y and 20% on O; and the lowest mode of the waves that double the cell, at q = (1, 0, 1/2), is 40 cm⁻¹, moving the atoms mostly along b, with 74% of its kinetic energy on Bi and 17% on Y. Under 40 cm⁻¹ the fit can be off by tens of cm⁻¹, and can hide a weak instability. A mode can be low because its atoms are heavy, so these shares needn't show which atom is held most loosely.", "A separate calculation of its harmonic spectrum, by frozen waves, found no imaginary mode at its own wavevectors.", "The remaining notes are on the crystal's structure and ground state.", "Without a U, the gap in r²SCAN of a compound with moments on an open d shell can be several times too narrow."]}, "run_times": {"this_property": ["Drawing of randomly displaced supercells: 2 s on 4 vCPUs (AMD EPYC).", "r²SCAN single point, 62 runs (spin-polarised): from 21 s (72 atoms, 6 k-points) to 2.2 min (120 atoms, 12 k-points) on 16 vCPUs, summing to 55 min.", "PBEsol+U single point, 4 runs (24 atoms, spin-polarised): from 10 s (16 k-points, light settings) to 18 s (32 k-points) on 4 vCPUs (AMD EPYC), summing to 52 s.", "PBEsol+U single point (24 atoms, 128 k-points, spin-polarised): 15 s on 16 vCPUs (AMD EPYC).", "PBEsol+U search for the lowest filling of the orbitals, 2 runs (24 atoms, 12 k-points, spin-polarised, light settings): 8 to 9 s each on 4 vCPUs (AMD EPYC).", "PBEsol+U relaxation (24 atoms, 72 k-points, spin-polarised, 6 steps): 16 s on 16 vCPUs (AMD EPYC).", "PBEsol+U single point with band energies, 2 runs (24 atoms, 128 k-points, spin-polarised): 21 s (bands at 37 k-points) and 24 s (bands at 80 k-points) on 16 vCPUs (AMD EPYC).", "PBEsol+U DFPT permittivity and Born charges with their ground state (24 atoms, 75 k-points, further k-points of its own for the field's response, spin-polarised): 98 s on 16 vCPUs (AMD EPYC).", "phono3py and FourPhonon, phonon Boltzmann transport with three-phonon scattering and randomly sampled four-phonon processes, after a fit of force constants to given forces (12 atoms, 686 three-phonon q-points): 4.7 min on 16 vCPUs (AMD EPYC).", "Together these used 17 vCPU-hours."]}}